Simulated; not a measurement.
{"material": "amorphous SiO₂/largely crystalline HfO₂ with an oxide layer of V", "family": "dipole layers between amorphous silica and largely crystalline hafnia", "design": {"dopant": "V", "codopant": null, "share": 50}, "added_cations_1e14_per_cm2": {"V": 7.26}, "method": "Learned potentials made this structure. NEP89 quenched the two films, and PET-MAD relaxed them, and then, with every mass set to 25 u, melted the middle of the stack at 5000 K, held it at 3200 K for 4.5 ps, cooled it to 1400 K in 9 ps and then to 100 K, and relaxed it. r²SCAN at 500 eV (PAW, Γ point, dipole correction) then relaxed it for up to 12 steps, towards 0.12 eV/Å. Atoms tagged 0 stayed where the potentials put them, and those tagged 2 moved as one body. The undoped stacks' and crystalline oxides' values were calculated beforehand in the DFT code, with the same PAW files. A threshold shift is the vacuum step of a blank, which is the same stack with a layer of HfO₂, less this stack's.", "check_against_measurements": "This method missed its check: for six elements, differences between mean shifts were 0.32 V off, where 0.25 was allowed and predicting no change gives 0.44. That supports a large change's direction, and not its size. The other quantities are unchecked. No measured shift was compared for V.", "limits": "There is no silicon channel, gate metal or fixed charge, and the layer was put at the interface by hand. The potentials have no explicit long-range electrostatics. PET-MAD's energies favour large dipoles more than r²SCAN's do, so it probably exaggerates differences between layers. The slab's free faces can set its gap. The melt's height is fixed by an assumed volume for each oxide, which the added thickness mostly repeats.", "note": "This is one small glass. Its step scatters from glass to glass by 0.6 to 1.2 V, depending on the layer, so only the mean of many is a prediction. A state's shares are as the DFT code divides it among the atoms, and another division would give other shares.", "zero_of_the_shifts": "The blank only adds HfO₂ to HfO₂, which should shift nothing, yet its vacuum step lies 0.26 ± 0.05 V from that of the stack with no layer, for an unknown cause. So the zero of these shifts is unsure by about that much, and those from the blank were mostly more negative than the measured ones.", "threshold_shift_of_all_cells_V": {"mean": -0.254, "standard_error": 0.067, "cells": 125, "mean_from_the_stack_with_no_layer": 0.003}, "r2SCAN": {"vacuum_step_hafnia_less_silica_eV": -0.122, "slab_gap_eV": 1.291, "highest_filled_state_shares": {"O": 0.95, "Si": 0.0, "Hf": 0.05, "V": 0.0}, "lowest_empty_state_shares": {"O": 0.27, "Si": 0.01, "Hf": 0.0, "V": 0.72}, "threshold_shift_V": -0.425, "largest_force_left_eV_per_angstrom": 0.11, "dopants": {"V": {"effective_coordination_number": 3.78, "oxygen_bond_angstrom": 1.718, "share_of_its_oxygens_on_Si": 0.17, "share_of_its_oxygens_on_Hf": 0.62}}, "Si_O_Si_bridges": 45, "oxygens_on_one_Si": 6, "O_O_bonds": 0}, "structure_from_the_learned_potentials": {"cell_angstrom": [10.5, 10.5, 30.0], "elements": "O O Si Si O O O O O Si O O O Si Si Si O O Si O Si O O Si O Si O Si O O O O O O O Si Si O Si O Si Si Si O O O Si Si O Si O O O O Si O O Si O O O O O O Si O O O O O Si O Hf O O O O Hf Hf Hf O O O O O Hf O Hf O Hf O O O O Hf Hf O O Hf O O O Hf Hf Hf O O O O Hf O O Hf O O Hf Hf O O O O O O O O Hf O Hf O O O O Hf O O O Hf Hf O Hf O O Hf O O V V O V O V O V O O O O V O O V O O V O O O O O O O O", "tags": "0101110001010011111010110011101101100000001000010100000110111011010100112212122211112121211122221212111212221122211211221221111211121221222112121111111111111111111111111111", "positions_angstrom": [[4.548, 9.423, 6.27], [9.776, 3.501, 9.351], [1.286, 8.733, 8.879], [0.352, 2.346, 9.775], [2.754, 1.758, 12.821], [3.625, 0.243, 10.24], [8.358, 1.677, 8.44], [8.595, 7.397, 7.734], [8.01, 4.345, 7.546], [3.93, 6.467, 10.232], [7.079, 8.586, 5.781], [10.218, 1.133, 10.653], [4.397, 6.359, 8.657], [4.321, 5.8, 7.161], [6.311, 8.968, 12.771], [3.798, 9.544, 11.333], [10.225, 9.675, 12.362], [7.663, 5.296, 12.111], [9.081, 6.061, 11.696], [0.946, 1.65, 8.423], [9.375, 7.606, 9.159], [2.76, 8.645, 8.192], [5.939, 1.339, 9.673], [3.533, 3.094, 12.309], [8.089, 6.135, 5.554], [7.242, 4.876, 6.201], [6.497, 7.629, 11.89], [4.33, 1.621, 9.735], [5.237, 9.902, 12.032], [6.336, 0.711, 5.298], [3.832, 8.038, 10.707], [2.448, 5.789, 10.409], [6.229, 2.314, 7.338], [3.96, 6.386, 15.937], [2.511, 4.33, 12.499], [0.662, 1.818, 6.812], [0.393, 9.435, 6.205], [3.767, 2.085, 8.272], [6.037, 2.273, 5.74], [2.039, 2.406, 6.236], [8.977, 3.139, 8.009], [6.831, 1.205, 8.338], [10.283, 10.016, 10.796], [0.237, 0.528, 5.906], [6.647, 10.227, 7.717], [4.456, 2.57, 5.599], [3.451, 2.866, 6.855], [9.186, 8.83, 13.276], [1.895, 8.942, 5.763], [1.519, 4.755, 11.273], [9.952, 2.892, 6.727], [6.951, 3.549, 5.229], [3.434, 4.455, 7.137], [9.718, 8.455, 5.611], [8.378, 7.651, 6.146], [4.11, 2.797, 10.834], [1.41, 3.281, 10.545], [3.227, 8.516, 6.618], [7.768, 9.599, 12.981], [0.024, 5.266, 11.694], [2.68, 9.621, 12.546], [3.613, 6.975, 6.29], [5.684, 6.05, 13.805], [5.028, 5.674, 11.185], [6.135, 9.835, 6.22], [8.777, 6.515, 10.173], [0.512, 7.299, 9.056], [9.223, 9.087, 9.931], [0.296, 9.447, 7.818], [5.799, 5.492, 6.595], [6.218, 6.073, 12.235], [1.256, 9.551, 10.252], [1.49, 0.101, 23.242], [5.325, 8.855, 22.762], [1.685, 1.539, 19.182], [0.121, 0.104, 24.714], [3.812, 7.06, 20.759], [9.327, 1.85, 24.342], [1.489, 7.101, 23.24], [9.327, 8.849, 24.344], [1.073, 5.439, 16.049], [8.312, 3.985, 17.371], [1.003, 9.286, 18.88], [8.448, 9.16, 17.736], [5.37, 7.104, 24.72], [0.012, 9.004, 20.666], [8.182, 0.1, 24.77], [5.308, 5.517, 20.656], [2.602, 1.851, 22.958], [0.044, 5.056, 20.654], [3.877, 5.2, 19.048], [9.14, 3.442, 21.119], [0.122, 7.103, 24.715], [8.181, 3.601, 24.769], [4.074, 8.849, 24.345], [6.738, 7.101, 23.247], [1.494, 8.172, 16.106], [0.074, 5.356, 22.757], [7.125, 2.267, 16.951], [7.85, 1.851, 22.958], [5.481, 1.522, 15.598], [6.112, 0.417, 17.659], [7.905, 3.751, 19.526], [1.489, 3.601, 23.241], [5.195, 8.813, 20.669], [8.181, 7.1, 24.771], [5.37, 0.102, 24.719], [7.85, 5.352, 22.957], [1.258, 0.11, 21.138], [7.658, 10.295, 19.299], [7.852, 8.85, 22.958], [5.37, 3.602, 24.721], [4.074, 5.35, 24.347], [6.264, 3.976, 15.666], [2.064, 6.781, 13.907], [4.074, 1.849, 24.347], [0.117, 1.974, 20.582], [6.406, 7.091, 21.161], [0.075, 8.855, 22.758], [5.324, 5.355, 22.763], [6.434, 5.707, 18.874], [0.121, 3.602, 24.713], [2.929, 3.602, 24.769], [10.254, 3.444, 19.039], [9.391, 0.284, 20.303], [10.226, 4.744, 17.466], [1.341, 3.594, 21.165], [6.739, 0.1, 23.247], [4.853, 8.895, 16.461], [8.763, 8.277, 20.106], [7.906, 1.791, 18.783], [2.93, 0.1, 24.769], [10.127, 8.717, 16.691], [0.074, 1.856, 22.756], [2.603, 8.851, 22.954], [1.158, 5.559, 18.924], [9.326, 5.35, 24.343], [6.738, 3.601, 23.247], [5.323, 1.856, 22.763], [5.163, 4.972, 17.42], [9.481, 6.817, 17.298], [2.928, 7.1, 24.768], [7.908, 7.251, 18.633], [2.602, 5.351, 22.956], [4.763, 3.295, 13.343], [5.393, 7.127, 15.209], [4.717, 10.492, 16.683], [5.729, 8.565, 14.234], [2.601, 6.52, 19.468], [3.387, 0.225, 14.983], [4.946, 3.104, 15.082], [5.808, 3.297, 18.134], [2.329, 0.379, 13.752], [0.757, 0.824, 14.368], [3.779, 3.695, 16.087], [9.212, 7.297, 12.734], [0.243, 2.97, 16.337], [2.287, 10.49, 19.153], [6.442, 6.623, 16.4], [6.542, 10.327, 20.998], [2.102, 6.681, 15.494], [9.494, 8.862, 14.843], [8.904, 5.611, 19.544], [10.273, 1.474, 15.779], [1.078, 7.066, 20.944], [3.621, 9.98, 20.112], [3.316, 0.199, 17.643], [0.066, 0.278, 16.909], [2.873, 7.57, 18.336], [6.301, 8.588, 19.03], [6.465, 3.897, 20.967], [8.568, 1.576, 15.625]]}, "structure_after_r2SCAN": {"cell_angstrom": [10.5, 10.5, 30.0], "elements": "O O Si Si O O O O O Si O O O Si Si Si O O Si O Si O O Si O Si O Si O O O O O O O Si Si O Si O Si Si Si O O O Si Si O Si O O O O Si O O Si O O O O O O Si O O O O O Si O Hf O O O O Hf Hf Hf O O O O O Hf O Hf O Hf O O O O Hf Hf O O Hf O O O Hf Hf Hf O O O O Hf O O Hf O O Hf Hf O O O O O O O O Hf O Hf O O O O Hf O O O Hf Hf O Hf O O Hf O O V V O V O V O V O O O O V O O V O O V O O O O O O O O", "tags": "0101110001010011111010110011101101100000001000010100000110111011010100112212122211112121211122221212111212221122211211221221111211121221222112121111111111111111111111111111", "positions_angstrom": [[4.548, 9.423, 6.27], [9.783, 3.48, 9.355], [1.286, 8.733, 8.879], [0.338, 2.305, 9.786], [3.133, 1.639, 13.0], [3.711, 0.16, 10.19], [8.358, 1.677, 8.44], [8.595, 7.397, 7.734], [8.01, 4.345, 7.546], [3.993, 6.379, 10.245], [7.079, 8.586, 5.781], [10.182, 1.091, 10.647], [4.397, 6.359, 8.657], [4.321, 5.8, 7.161], [6.442, 8.836, 12.705], [3.959, 9.461, 11.267], [10.325, 9.591, 12.354], [7.77, 5.166, 12.049], [9.178, 5.946, 11.661], [0.946, 1.65, 8.423], [9.38, 7.574, 9.166], [2.76, 8.645, 8.192], [5.961, 1.352, 9.674], [3.714, 3.016, 12.348], [8.089, 6.135, 5.554], [7.242, 4.876, 6.201], [6.635, 7.511, 11.804], [4.347, 1.58, 9.713], [5.419, 9.801, 11.913], [6.336, 0.711, 5.298], [3.906, 7.953, 10.678], [2.533, 5.669, 10.452], [6.229, 2.314, 7.338], [4.203, 6.155, 15.854], [2.587, 4.154, 12.534], [0.662, 1.818, 6.812], [0.393, 9.435, 6.205], [3.767, 2.085, 8.272], [6.037, 2.273, 5.74], [2.039, 2.406, 6.236], [8.977, 3.139, 8.009], [6.831, 1.205, 8.338], [10.298, 9.977, 10.803], [0.237, 0.528, 5.906], [6.647, 10.227, 7.717], [4.456, 2.57, 5.599], [3.451, 2.866, 6.855], [9.317, 8.7, 13.256], [1.895, 8.942, 5.763], [1.611, 4.625, 11.312], [9.952, 2.892, 6.727], [6.951, 3.549, 5.229], [3.434, 4.455, 7.137], [9.718, 8.455, 5.611], [8.378, 7.651, 6.146], [4.106, 2.733, 10.816], [1.435, 3.173, 10.566], [3.227, 8.516, 6.618], [7.893, 9.455, 12.98], [0.115, 5.149, 11.7], [2.865, 9.523, 12.495], [3.613, 6.975, 6.29], [5.871, 5.946, 13.758], [5.118, 5.584, 11.155], [6.135, 9.835, 6.22], [8.856, 6.421, 10.144], [0.512, 7.299, 9.056], [9.227, 9.041, 9.954], [0.296, 9.447, 7.818], [5.799, 5.492, 6.595], [6.339, 5.965, 12.184], [1.274, 9.564, 10.235], [1.842, -0.228, 23.126], [5.677, 8.527, 22.647], [2.008, 1.244, 19.063], [0.473, -0.224, 24.599], [4.152, 6.746, 20.646], [9.679, 1.522, 24.226], [1.841, 6.772, 23.125], [9.679, 8.521, 24.229], [1.337, 5.201, 15.887], [8.638, 3.7, 17.257], [1.358, 8.981, 18.772], [8.771, 8.874, 17.678], [5.722, 6.775, 24.605], [0.356, 8.673, 20.562], [8.534, -0.228, 24.654], [5.647, 5.195, 20.555], [2.954, 1.522, 22.842], [0.399, 4.749, 20.542], [4.222, 4.891, 18.924], [9.488, 3.131, 20.999], [0.474, 6.775, 24.6], [8.533, 3.273, 24.653], [4.426, 8.521, 24.23], [7.09, 6.773, 23.131], [1.774, 7.936, 15.978], [0.426, 5.028, 22.642], [7.426, 1.994, 16.828], [8.202, 1.523, 22.843], [5.737, 1.296, 15.471], [6.466, 0.132, 17.483], [8.246, 3.455, 19.412], [1.841, 3.273, 23.125], [5.542, 8.495, 20.571], [8.533, 6.772, 24.656], [5.722, -0.226, 24.604], [8.202, 5.024, 22.842], [1.632, -0.216, 20.99], [7.993, 10.024, 19.21], [8.204, 8.522, 22.843], [5.722, 3.274, 24.605], [4.426, 5.022, 24.231], [6.615, 3.737, 15.539], [2.377, 6.583, 13.771], [4.426, 1.521, 24.232], [0.453, 1.678, 20.46], [6.761, 6.758, 21.031], [0.427, 8.527, 22.642], [5.676, 5.027, 22.648], [6.777, 5.409, 18.759], [0.473, 3.274, 24.598], [3.281, 3.273, 24.653], [10.596, 3.146, 18.923], [9.744, -0.028, 20.184], [10.541, 4.473, 17.364], [1.686, 3.28, 21.042], [7.091, -0.228, 23.132], [5.123, 8.576, 16.422], [9.109, 7.964, 20.038], [8.227, 1.504, 18.654], [3.282, -0.228, 24.654], [10.414, 8.45, 16.611], [0.426, 1.527, 22.64], [2.955, 8.523, 22.839], [1.504, 5.263, 18.808], [9.678, 5.022, 24.227], [7.09, 3.273, 23.131], [5.675, 1.528, 22.647], [5.502, 4.713, 17.317], [9.8, 6.551, 17.206], [3.28, 6.772, 24.652], [8.24, 6.958, 18.575], [2.954, 5.023, 22.841], [5.044, 3.298, 13.229], [5.6, 6.999, 15.198], [5.013, 10.209, 16.593], [5.803, 8.445, 14.137], [2.954, 6.212, 19.352], [3.666, -0.102, 15.014], [5.278, 2.902, 14.948], [6.132, 3.026, 18.004], [2.636, 0.193, 13.78], [1.043, 0.587, 14.308], [4.125, 3.484, 15.968], [9.331, 7.179, 12.692], [0.573, 2.708, 16.251], [2.6, 10.189, 19.152], [6.709, 6.432, 16.301], [6.881, 10.015, 20.89], [2.371, 6.447, 15.362], [9.691, 8.68, 14.805], [9.264, 5.297, 19.422], [10.564, 1.217, 15.718], [1.434, 6.759, 20.822], [3.968, 9.663, 20.062], [3.718, -0.067, 17.642], [0.347, 0.021, 16.849], [3.216, 7.263, 18.214], [6.633, 8.296, 18.925], [6.812, 3.586, 20.842], [8.875, 1.325, 15.501]]}, "run_times": ["melt and quench of 2 cells with the learned potential PET-MAD, 64 runs (172 atoms): 2,081 to 5,936 s each on 4 vCPUs (AMD EPYC, Intel Xeon).", "r²SCAN relaxation, 128 runs (172 atoms): 104 to 733 s each on 16 vCPUs (AMD EPYC, Intel Xeon).", "HSE06 single point, 4 runs (172 atoms): 557 to 805 s each on 16 vCPUs (AMD EPYC)."]}